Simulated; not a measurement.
{"reaction": "SnF4(CO) → SnF4 + CO", "what": "Loss of CO from carbonyltetrafluorotin as a neutral molecule, in the gas", "ligands": {"CO": "carbonyl"}, "about": "Each species is calculated as one uncharged molecule in vacuum, in its lowest form found, whatever its form in a real solid, liquid or vapour. Molecules are chosen to fill series, and some have never been made.", "series": ["Loss of CO from MF4(CO) as a neutral molecule, in the gas", "Loss of L from SnF4L as a neutral molecule, in the gas"], "method": {"program": "Our DFT code, in Gaussian basis sets, with all electrons and scalar relativity (X2C).", "structures": "Shapes, conformers and spins were searched with the learned potential OrbMol-v2. The lowest few of each spin were then relaxed in PBE0-D3(BJ), which also gave the harmonic vibrations. That used x2c-TZVPPall on C and H, and the energies' basis on other atoms.", "energies": "Single points on those structures, each with a search for lower electronic states, in x2c-TZVPPall (quadruple zeta from K on) with added diffuse functions, and with no counterpoise correction. Open shells are unrestricted, and so is a singlet where that lowers it. Each species has the spin that is lowest in ωB97M-V, which is the main method. ωB97M(2) is a double hybrid.", "CCSD(T)": "On restricted Hartree–Fock orbitals, in x2c-TZVPPall, plus MP2's change on going to x2c-QZVPPall with added diffuse functions. Hf to Hg instead have cc-pwCVTZ-PP and cc-pwCVQZ-PP, with core potentials. The valence is correlated, with any shells just under it, and the rest is frozen. It isn't extrapolated to a complete basis.", "ωB97M-V in PySCF": "A repeat in a second code, PySCF, on the same structures, in def2-TZVPPD, which has core potentials beyond Kr and otherwise no relativity.", "thermal_terms": "An ideal gas at 1 bar, of rigid rotors with PBE0-D3(BJ)'s unscaled harmonic vibrations. The entropy of modes under about 100 cm⁻¹ is damped by Grimme's formula. Only one conformer counts, so entropies and free energies of floppy molecules are rough. All the methods share these terms, and the spin–orbit shift.", "charges_and_bond_orders": "Intrinsic charges and spin populations come from our DFT code's own form of intrinsic atomic orbitals, and bond orders are Wiberg–Mayer indices in similar orbitals.", "spin_orbit_coupling": "Its shift is that of self-consistent two-component PBE0, in a triple-zeta basis with spin–orbit core potentials on heavy atoms. A light degenerate radical has its first-order lowering instead, and a free F, Cl or Br atom has its hydride's shift plus that lowering (an atom's from our DFT code's built-in PBE atom)."}, "check_against_measurements": "This reaction counts as unchecked, as the check had too few cases like it. On 25 measured binding enthalpies of neutral ligands (mostly CO on transition metals, and amines and ethers on group 13), ωB97M-V is off by a mean of 13 kJ/mol (12%), and misses the marks that were set beforehand.", "check_of_the_search": "Of 139 random reactions that were searched again, with 2.5 times the effort and other random starts, 0 of 263 species and 2 of 32 saddles came out over 4 kJ/mol lower. The largest fall in a barrier was 41 kJ/mol (13%). The reaction enthalpies moved by a mean of 0.1 kJ/mol (0.04%). That leaves out 1 whose repeat hadn't ended.", "products_less_reactants": {"enthalpy_at_298_K_kJ_per_mol": {"ωB97M-V": 23.0, "PBE0-D3(BJ)": 24.5, "r²SCAN-D4": 27.9, "ωB97M(2)": 23.1, "CCSD(T)": 20.5, "ωB97M-V in PySCF": 22.6}, "agreement": "The 6 values agree on its sign. They span 7 kJ/mol, or 32% of ωB97M-V's.", "its_parts_kJ_per_mol": {"ωB97M-V electronic energy": 27.6, "spin–orbit shift": 0.0, "PBE0-D3(BJ) zero-point energy": -4.7, "heating to 298 K": 0.1}, "PBE0-D3(BJ)_entropy_at_298_K_J_per_mol_K": 121, "ωB97M-V_Gibbs_energy_at_1_bar_kJ_per_mol": {"298 K": -13, "500 K": -39, "700 K": -65}, "D3(BJ)_dispersion's_part_of_PBE0's_value_kJ_per_mol": 5.0}, "the_broken_bond_in_PBE0-D3(BJ)": {"ligand": "CO", "distances_Å": {"Sn–C": 2.624}, "bond_order": 0.26, "relaxed_force_constant_N_per_m": 20, "ligand's_intrinsic_charge_e": 0.15, "ligand's_Bader_charge_e": 0.07, "electronic_energy_to_part_the_unrelaxed_fragments_kJ_per_mol": 40, "their_relaxation_afterwards_kJ_per_mol": {"the rest": -11, "the ligand": 0}}, "ceilings_on_the_rate": {"method": "A rough ceiling, as no path was searched: the equilibrium constant, times the rate at which the two products would rejoin if every collision of hard spheres 5 Å across did so, and at most kT/h. A barrier to rejoining, a change of spin or the need to line up makes the real rate lower, perhaps by powers of ten. It's the forward rate alone, in the high-pressure limit, so a small molecule at a reactor's pressure can be far slower, and a surface far faster. The rates aren't checked against measurements, and an error of 10 kJ/mol changes one 8-fold at 300 °C. The methods share their entropies, whose error can be tenfold too, and isn't in the spread.", "200 °C": "In every method it's at the cap that kT/h sets, 10^13.0 per s, so the energies don't limit it.", "300 °C": "In every method it's at the cap that kT/h sets, 10^13.1 per s, so the energies don't limit it.", "400 °C": "In every method it's at the cap that kT/h sets, 10^13.1 per s, so the energies don't limit it."}, "species": [{"species": "SnF4(CO)", "name": "carbonyltetrafluorotin", "formula": "CF4OSn", "spin": "singlet", "starts_relaxed": {"by the learned potential": 32, "by DFT, until clearly higher": 6}, "in_PBE0-D3(BJ)": {"bonds_to_the_centre": [{"ligand": "F", "count": 4, "distances_Å": {"Sn–F": 1.889}, "bond_order": 0.62, "relaxed_force_constant_N_per_m": 410, "ligand's_intrinsic_charge_e": -0.58}, {"ligand": "CO", "count": 1, "distances_Å": {"Sn–C": 2.624}, "bond_order": 0.26, "relaxed_force_constant_N_per_m": 20, "ligand's_intrinsic_charge_e": 0.15}], "angles_degrees": {"C–Sn–F": [77, 180], "F–Sn–F": [103, 115]}, "centre's_charge_e": {"intrinsic": 2.15, "Bader": 2.72}, "dipole_moment_D": 2.84, "highest_filled_level_eV": -11.68, "orbital_gap_eV": 8.76, "zero_point_energy_kJ_per_mol": 39.2, "entropy_at_298_K_J_per_mol_K": 401, "strongest_harmonic_infrared_bands_[cm⁻¹,km/mol]": [[120, 27], [192, 67], [211, 66], [670, 284], [2298, 70]], "atoms_Å": "Sn 0.000 0.000 0.000; F -1.179 -1.457 -0.238; F 1.818 -0.474 0.190; F -0.048 0.876 -1.669; F -0.607 1.324 1.203; C 0.068 -1.218 2.323; O 0.096 -1.739 3.311"}}, {"species": "SnF4", "name": "tin tetrafluoride", "formula": "F4Sn", "spin": "singlet", "starts_relaxed": {"by the learned potential": 16, "by DFT, until clearly higher": 3}, "in_PBE0-D3(BJ)": {"bonds_to_the_centre": [{"ligand": "F", "count": 4, "distances_Å": {"Sn–F": 1.878}, "bond_order": 0.66, "relaxed_force_constant_N_per_m": 445, "ligand's_intrinsic_charge_e": -0.56}], "angles_degrees": {"F–Sn–F": [109, 110]}, "centre's_charge_e": {"intrinsic": 2.25, "Bader": 2.73}, "dipole_moment_D": 0.01, "highest_filled_level_eV": -12.44, "orbital_gap_eV": 8.8, "zero_point_energy_kJ_per_mol": 21.2, "entropy_at_298_K_J_per_mol_K": 325, "strongest_harmonic_infrared_bands_[cm⁻¹,km/mol]": [[183, 129], [686, 277]], "atoms_Å": "Sn 0.000 0.000 0.000; F -1.340 -0.125 -1.311; F -0.674 0.909 1.499; F 1.472 0.939 -0.695; F 0.541 -1.726 0.506"}}, {"species": "CO", "name": "carbon monoxide", "formula": "CO", "smiles": "[C-]#[O+]", "spin": "singlet"}], "run_times": ["search over shapes, conformers and spins, with the learned potential OrbMol-v2, 3 runs (2 to 7 atoms): 11 to 40 s each on 4 vCPUs (AMD EPYC, Intel Xeon).", "PBE0-D3(BJ) relaxations and vibrations, in our DFT code, 3 runs (2 to 7 atoms): 6 to 424 s each on 4 vCPUs (AMD EPYC).", "single points in four functionals, with PBE0's charges and bond orders, in our DFT code, 3 runs (2 to 7 atoms): 9 to 76 s each on 4 vCPUs (AMD EPYC).", "PBE0 single points without and with spin–orbit coupling, in our DFT code, 3 runs (2 to 7 atoms): 3 to 9 s each on 4 vCPUs (AMD EPYC).", "CCSD(T) in a triple-zeta basis, and MP2 in a quadruple-zeta one, in our DFT code (7 atoms): 56 s on 16 vCPUs (AMD EPYC).", "CCSD(T) in a triple-zeta basis, and MP2 in a quadruple-zeta one, in our DFT code (5 atoms): 23 s on 8 vCPUs (AMD EPYC).", "CCSD(T) in a triple-zeta basis, and MP2 in a quadruple-zeta one, in our DFT code (2 atoms): 3 s on 4 vCPUs (AMD EPYC).", "PBE0-D3(BJ) single points of the two unrelaxed fragments, in our DFT code (5 atoms): 10 s on 4 vCPUs (AMD EPYC)."]}